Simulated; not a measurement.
{"formula": "KSnAsS5", "space_group": "Pbam", "property": "band gap under pressure", "method": {"name": "r²SCAN+rVV10, from cells of slightly less and more volume with the shape and atoms relaxed, at 0 K", "program": "dft", "known_error": "In our tests of r²SCAN on nine mostly stiff crystals without moments, the gap's dE/d ln V was on average 1.0 eV from the measured one and its dE/dP 7 meV per GPa, though a soft crystal's error per GPa can be many times that."}, "notes": ["The slopes leave out spin–orbit coupling, which can change them.", "The remaining notes are on the crystal's structure and ground state.", "The gap in r²SCAN+rVV10 is typically 20 to 30% too narrow, by our tests."], "caution": "Some of these results are doubtful; see the notes after them.", "structure": {"cell": {"a": 8.121, "b": 13.799, "c": 7.44}, "sites": [["K", "4g", 0.1079, 0.339, 0], ["Sn", "4e", 0, 0, 0.233], ["As", "4h", 0.2006, 0.7744, 0.5], ["S", "4g", 0.212, 0.0397, 0], ["S", "4h", 0.1288, 0.4083, 0.5], ["S", "4h", 0.2164, 0.0238, 0.5], ["S", "8i", 0.049, 0.816, 0.263]], "relaxed_in": "r²SCAN+rVV10", "starting_structure": "a measured one from the Crystallography Open Database"}, "values": {"gap_slope_with_pressure_meV_per_GPa": -12.3, "gap_slope_with_log_volume_eV": 0.25, "least_direct_gap_slope_with_log_volume_eV": 0.34, "hydrostatic_bulk_modulus_GPa": 20.7}, "ground_state": {"method": "r²SCAN+rVV10", "program": "dft", "energy_above_hull_meV_per_atom": 1, "band_gap_eV": 2.04, "band_gap_with_spin_orbit_eV": 2.04, "magnetic_order": "none"}, "notes_on_the_results": {"notes": ["With 2% less and more volume (steps of 0.02 in ln V), and the shape and atoms relaxed, the pressure changes by +0.45 and −0.38 GPa, which is a bulk modulus of 20.7 GPa. Each 1% of volume changes a by 0.45%, b by 0.34% and c by 0.20%.", "The r²SCAN+rVV10 gap changes by −4 meV when squeezed and by +6 meV when stretched, so dE/d ln V is 0.25 eV and dE/dP is −12.3 meV per GPa.", "The least direct gap changes by −6 meV when squeezed and by +7 meV when stretched, so its dE/d ln V is 0.34 eV and its dE/dP is −16.6 meV per GPa.", "A slope of under 1 eV in the volume is within the method's error, so even its sign is unsure."]}, "run_times": {"this_property": ["r²SCAN+rVV10 relaxation in a fixed cell, 6 runs (32 atoms, 48 k-points): from 30 s to 1.8 min (both of those: 6 steps) on 16 vCPUs, summing to 5.8 min.", "r²SCAN+rVV10 single point with band energies, 3 runs (32 atoms, 18 k-points, bands at 21 k-points): 10 to 24 s each on 16 vCPUs, summing to 58 s.", "Together these used 1.8 vCPU-hours."]}}